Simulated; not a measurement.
{"formula": "C5H9LiO2", "space_group": "P2_1/c", "property": "one free layer's structure and bands, and the energy to peel it off the crystal", "method": {"name": "r²SCAN+rVV10, with HSE06 for the gap that is marked so", "program": "dft", "known_error": "In our tests its exfoliation energies lay within the wide scatter of measurements for three crystals and 35% under the one measurement for a fourth, the gaps of 11 monolayers were on average a fifth narrower than tunnelling spectra give on a substrate (which itself narrows them), and the ionisation energies of three dichalcogenides were within 0.15 eV of the usual values on a substrate, so that with the narrow gaps their affinities came out 0.4 to 0.6 eV too large, while wide-gap BN's ionisation energy was 1.5 eV too small. Those tests were all without HSE06."}, "notes": ["The layer's values leave out spin–orbit coupling.", "The shortest contact between the crystal's layers is H–H.", "The layer was relaxed with about 14 Å of vacuum between its images, keeping its symmetry, and wasn't tested for distortions or unstable vibrations. Its cell is converged to about 0.3% by its stress, with any steps made between relaxations in fixed cells.", "The space group and the ground state are the bulk crystal's, as are the sizes of the errors in the later notes, though their warnings about the method hold for the layer too.", "The remaining notes are on the crystal's structure and ground state.", "The gap in r²SCAN+rVV10 is typically 20 to 30% too narrow, by our tests."], "caution": "Some of these results are doubtful; see the notes after them.", "values": {"exfoliation_energy_meV_per_Å2": 9.9, "exfoliation_energy_meV_per_atom": 6, "layer_band_gap_eV": 5.72, "layer_gap_is_direct": true, "layer_valence_top_at": "Γ", "layer_conduction_bottom_at": "Γ", "layer_band_gap_hse06_eV": 6.64, "layer_ionisation_energy_eV": 6.38, "layer_electron_affinity_eV": 0.66, "layer_magnetic_order": "none", "layer_thickness_between_outermost_nuclei_Å": 13.43, "layer_strain_when_freed_percent": {"least": 0.1, "greatest": 0.3}, "layer_spacing_in_the_crystal_Å": 14.08, "shortest_contact_between_layers_Å": 2.37}, "structure": {"free_layer": {"layer_group_in_its_standard_setting": "p2_1/b11", "cell": {"a": 4.894, "b": 8.339, "gamma": 90.0}, "columns": ["element", "x", "y", "height_Å"], "atoms": [["Li", 0.1003, 0.8548, -0.05], ["Li", 0.3997, 0.3548, -0.05], ["Li", 0.6003, 0.6452, 0.05], ["Li", 0.8997, 0.1452, 0.05], ["H", 0.617, 0.2753, -6.717], ["H", 0.883, 0.7753, -6.717], ["H", 0.6611, 0.6176, -6.259], ["H", 0.8389, 0.1176, -6.259], ["H", 0.6328, 0.8056, -5.469], ["H", 0.8672, 0.3056, -5.469], ["H", 0.1219, 0.5766, -5.234], ["H", 0.3781, 0.0766, -5.234], ["H", 0.105, 0.7648, -4.47], ["H", 0.395, 0.2648, -4.47], ["H", 0.7005, 0.4929, -3.944], ["H", 0.7995, 0.9929, -3.944], ["H", 0.7024, 0.6776, -3.126], ["H", 0.7976, 0.1776, -3.126], ["H", 0.1868, 0.4432, -3.052], ["H", 0.3132, 0.9433, -3.052], ["H", 0.1578, 0.619, -2.129], ["H", 0.3422, 0.119, -2.129], ["H", 0.6578, 0.881, 2.129], ["H", 0.8422, 0.381, 2.129], ["H", 0.6868, 0.0568, 3.052], ["H", 0.8132, 0.5568, 3.052], ["H", 0.2024, 0.8224, 3.126], ["H", 0.2976, 0.3224, 3.126], ["H", 0.2005, 0.0071, 3.944], ["H", 0.2995, 0.5071, 3.944], ["H", 0.605, 0.7352, 4.47], ["H", 0.895, 0.2352, 4.47], ["H", 0.6219, 0.9234, 5.234], ["H", 0.8781, 0.4234, 5.234], ["H", 0.1328, 0.6944, 5.469], ["H", 0.3672, 0.1944, 5.469], ["H", 0.161, 0.8824, 6.259], ["H", 0.339, 0.3824, 6.259], ["H", 0.1171, 0.2247, 6.717], ["H", 0.3829, 0.7247, 6.717], ["C", 0.7214, 0.219, -5.874], ["C", 0.7786, 0.719, -5.874], ["C", 0.521, 0.1638, -4.804], ["C", 0.979, 0.6637, -4.804], ["C", 0.6639, 0.0892, -3.603], ["C", 0.8361, 0.5892, -3.603], ["C", 0.0366, 0.5222, -2.581], ["C", 0.4634, 0.0222, -2.581], ["C", 0.5956, 0.9308, -1.448], ["C", 0.9044, 0.4308, -1.448], ["C", 0.0956, 0.5692, 1.448], ["C", 0.4044, 0.0692, 1.448], ["C", 0.5366, 0.9778, 2.581], ["C", 0.9634, 0.4778, 2.581], ["C", 0.1639, 0.4108, 3.603], ["C", 0.3361, 0.9108, 3.603], ["C", 0.021, 0.3362, 4.804], ["C", 0.479, 0.8363, 4.804], ["C", 0.2214, 0.281, 5.874], ["C", 0.2786, 0.781, 5.874], ["O", 0.6589, 0.4604, -1.159], ["O", 0.8411, 0.9604, -1.159], ["O", 0.047, 0.3282, -0.827], ["O", 0.453, 0.8282, -0.827], ["O", 0.547, 0.1718, 0.827], ["O", 0.953, 0.6718, 0.827], ["O", 0.1589, 0.0396, 1.159], ["O", 0.3411, 0.5396, 1.159]], "relaxed_in": "r²SCAN+rVV10"}, "bulk_crystal": {"cell": {"a": 14.182, "b": 4.891, "c": 8.311, "beta": 96.84}, "sites": [["Li", "4e", 0.0036, 0.0998, 0.1459], ["H", "4e", 0.1488, 0.1551, 0.4063], ["H", "4e", 0.214, 0.196, 0.5954], ["H", "4e", 0.2235, 0.7984, 0.8695], ["H", "4e", 0.2825, 0.7142, 0.566], ["H", "4e", 0.3143, 0.1056, 0.291], ["H", "4e", 0.3687, 0.1414, 0.4902], ["H", "4e", 0.3898, 0.6336, 0.2802], ["H", "4e", 0.4481, 0.6897, 0.4769], ["H", "4e", 0.4754, 0.6034, 0.8143], ["C", "4e", 0.1027, 0.5948, 0.0889], ["C", "4e", 0.182, 0.0401, 0.5118], ["C", "4e", 0.2563, 0.6573, 0.9621], ["C", "4e", 0.3397, -0.0106, 0.4005], ["C", "4e", 0.4178, 0.7077, 0.8657], ["O", "4e", 0.0584, 0.047, 0.6832], ["O", "4e", 0.083, 0.6587, 0.5561]], "relaxed_in": "r²SCAN+rVV10", "starting_structure": "a measured one from the Crystallography Open Database"}}, "ground_state": {"method": "r²SCAN+rVV10", "program": "dft", "energy_above_hull_meV_per_atom": 51, "magnetic_order": "none"}, "notes_on_the_results": {"notes": ["Where the edges lie is less sure than the gap, since other valleys may come close.", "In HSE06, by the DFT code, at the same positions and without spin–orbit coupling, the layer's gap is 6.64 eV, direct or nearly so. The crystal's gap in HSE06 is 7.08 eV.", "The lowest empty level lies so near the vacuum's that it may be a diffuse state, which spreads out from the layer's faces. Its depth, and so the gap and the affinity, can depend much on the functional."]}, "run_times": {"this_property": ["r²SCAN+rVV10 single point, 11 runs (68 atoms): from 9 s to 17 s (both of those: 30 k-points) on 16 vCPUs (AMD EPYC), summing to 2.1 min.", "r²SCAN+rVV10 relaxation in a fixed cell, 6 runs (68 atoms): from 18 s (30 k-points, 7 steps) to 32 s (30 k-points, 10 steps) on 16 vCPUs (AMD EPYC), summing to 2.5 min.", "r²SCAN+rVV10 single point with band energies, 2 runs (68 atoms, 15 k-points, cell with vacuum): 15 s (bands at 10 k-points) and 26 s (bands at 32 k-points) on 16 vCPUs (AMD EPYC).", "HSE06 single point with band energies (68 atoms, 6 k-points, bands at 1 k-point, cell with vacuum): 30 s on 32 vCPUs (AMD EPYC).", "HSE06 single point with band energies (68 atoms, 12 k-points, bands at 1 k-point): 27 s on 16 vCPUs (AMD EPYC).", "Together these used 1.8 vCPU-hours."]}}